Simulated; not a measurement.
{"formula": "Ta3AlC2", "space_group": "P6_3/mmc", "property": "relaxed structure and formation energy", "method": {"name": "r²SCAN", "program": "dft", "known_error": "On alloys and other crystals with few anions or none in our tests, it missed measured formation enthalpies by 0.05 eV per atom and volumes by 1.5% on average. Its competing phases and elements may have used one too. Put on one zero, their energies agreed within 0.13 meV per atom in nine of ten, but about one magnetic run in fifty ended in another state."}, "notes": ["A learned potential took the relaxation's first steps, and DFT finished it. No distortion of lower symmetry was looked for, except any that an order of spins or orbitals brings, so the crystal may be unstable against one.", "The values with spin–orbit coupling rest on a further run, with no atom moved. All the others leave it out.", "The hull is built from a list of measured and predicted phases of these elements, in the same method. Most of those were relaxed by a learned potential and then loosely by DFT, which in a few left the potential's cell as it was.", "In our tests the cohesive energies of 22 transition metals missed by 0.4 eV per atom on average, and a compound carries its elements' errors in proportion.", "The states at the Fermi level are averaged over about 0.1 eV.", "A label such as Ta1 counts that element's sites, in the structure's order.", "The formation energy is relative to bcc Ta, fcc Al and graphite.", "Our list of phases has no other structure of this formula, so none was compared."], "values": {"formation_energy_eV_per_atom": -0.653, "energy_above_hull_meV_per_atom": 0, "cohesive_energy_eV_per_atom": 7.77, "band_gap_eV": 0.0, "states_at_fermi_level_per_eV_per_atom": 0.07, "unenhanced_sommerfeld_coefficient_mJ_per_K2_per_mol_of_atoms": 0.17, "density_g_per_cm3": 12.45, "volume_Å3_per_atom": 13.2, "magnetic_order": "none", "formation_energy_with_spin_orbit_eV_per_atom": -0.651, "band_gap_with_spin_orbit_eV": 0.0, "states_at_fermi_level_with_spin_orbit_per_eV_per_atom": 0.06, "dimensions_of_bonding": 3, "is_polar": false, "nearest_neighbours_Å": {"Ta–C": 2.19, "Ta–Al": 2.85}, "neighbours": {"Ta1": "6 C at 2.21 Å and 12 Ta (6 at 3.09 and 6 at 3.13 Å) [TaC₆ octahedron]", "Ta2": "3 C at 2.19 Å, 3 Al at 2.85 Å and 9 Ta (6 at 3.09 and 3 at 3.13 Å)", "Al": "6 Ta at 2.85 Å and 6 Al at 3.09 Å [anticuboctahedron]", "C": "6 Ta (3 at 2.19 and 3 at 2.21 Å) [CTa₆ octahedron]"}, "lowest_mixture_of_other_formulas": [{"formula": "Ta4C3", "space_group": "R-3m", "share_of_atoms": 0.778, "formation_energy_eV_per_atom": -0.715, "structure_is_from": "our own calculations"}, {"formula": "TaAl3", "space_group": "I4/mmm", "share_of_atoms": 0.222, "formation_energy_eV_per_atom": -0.369, "structure_is_from": "the Materials Project"}], "energy_above_that_mixture_meV_per_atom": -15}, "measured": ["Measured at an unlisted temperature: a = 3.090 Å and c = 19.135 Å (Etzkorn et al., Inorganic Chemistry, 2007; COD 4307744). The relaxed volume is 0.1% larger. In the measured cell, the relaxed fractional coordinates put every atom within 0.01 Å of its measured place.", "Measured: density 12.2 g/cm³ (theoretical density from lattice parameters).", "Measured: volume 13.32 Å³/atom (293 K, diffraction).", "Measured: volume 13.18 Å³/atom (293 K, diffraction)."], "structure": {"cell": {"a": 3.088, "c": 19.189}, "sites": [["Ta", "2a", 0, 0, 0], ["Ta", "4f", "1/3", "2/3", 0.1342], ["Al", "2b", 0, 0, 0.25], ["C", "4f", "1/3", "2/3", 0.5682]], "relaxed_in": "r²SCAN", "before_relaxation": {"source": "a measured one from the Crystallography Open Database", "space_group": "P6_3/mmc", "cell": {"a": 3.09, "c": 19.135}, "sites": [["Ta", "2a", 0, 0, 0], ["Ta", "4f", "1/3", "2/3", 0.1342], ["Al", "2b", 0, 0, 0.25], ["C", "4f", "1/3", "2/3", 0.5683]]}}, "notes_on_the_results": {"notes": ["Through its 6 C, Ta1 shares edges with 12 Ta, and corners with 6 Ta (Ta–C–Ta 179°). Through its 3 C, Ta2 shares edges with 3 Ta, and corners with 9 Ta (Ta–C–Ta 90 to 179°). That count leaves out Al.", "The relaxed crystal is itself among the listed phases, one from the Materials Project, and the Materials Project or the COD lists a sample in its space group.", "No lower state came from starting with parallel spins.", "It has no gap, as the valence and conduction bands overlap, by at least 0.41 eV.", "With spin–orbit coupling it has no gap, as the valence and conduction bands overlap by at least 0.24 eV. Without it there is none, as they overlap by at least 0.41 eV. The two overlaps come from different k-points, so a change in them needn't all be the coupling's."]}, "run_times": {"relaxation_and_ground_state": ["r²SCAN single point, 5 runs (12 atoms): from 5 s (288 k-points, light settings) to 17 s (288 k-points, spin-polarised, light settings) on 4 vCPUs, summing to 50 s.", "r²SCAN relaxation, 2 runs (12 atoms): 14 s (288 k-points, 6 steps) and 41 s (768 k-points, 5 steps) on 4 vCPUs (Intel Xeon).", "r²SCAN single point with band energies, 4 runs (12 atoms, 338 k-points): from 12 s (bands at 29 k-points) to 60 s (bands at 153 k-points) on 4 vCPUs, summing to 2.0 min.", "r²SCAN single point with density of states (12 atoms, 200 k-points, 1,600-point k-mesh for the density of states): 25 s on 4 vCPUs (Intel Xeon Platinum 8488C).", "r²SCAN+SOC single point with density of states (12 atoms, 200 k-points, 1,600-point k-mesh for the density of states): 2.8 min on 4 vCPUs (Intel Xeon 6975P-C).", "r²SCAN+SOC single point with band energies (12 atoms, 200 k-points, bands at 10 k-points): 20 s on 4 vCPUs (Intel Xeon 6975P-C).", "Together these used 29 vCPU-minutes."]}}